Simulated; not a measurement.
{"defect": "a dangling bond on N, backed by two Si", "passivant": "Cl", "place": "4.5 Å into the amorphous Si₄O₅N₂ from interface 2, Si(001) under Si₄O₅N₂", "stack": "Si₄O₅N₂ on Si(001)", "series": ["one dangling bond's passivants (at H144, a dangling bond on N, backed by two Si) in a stack of Si₄O₅N₂ on Si(001), by the passivant", "Cl on the dangling bonds in a stack of Si₄O₅N₂ on Si(001)"], "model": "The clean cell has 236 atoms and is 11.5 × 11.5 Å in the plane. It repeats 18 Å of Si and 11 Å of amorphous Si₄O₅N₂, with no vacuum. In the plane the Si has r²SCAN's lattice constant (a = 5.444 Å). The film is one small, fully bonded network of about 2.4 g/cm³, which stands in for the glass. The channel's atoms with one, two and three bonds to O or N number 4, 4 and 1 at interface 1, and 4, 5 and 3 at interface 2. The cell is one of 48 networks that were annealed by switching bonds under a model of springs, with six H atoms on chosen sorts of site. The learned potential PET-MAD relaxed the lowest, and r²SCAN chose among eight for a low energy, a clean gap, a small field in the channel and a usual density. The cell was aged until 47 anneals and pushes with PET-MAD proposed nothing that r²SCAN put 0.01 eV lower. r²SCAN then relaxed its atoms and its period. A real interface has many local structures, and this is only one.", "method": "Plane-wave PAW DFT in our DFT code, with waves that fade out about a cutoff of 510 eV and end at 561, the one k-point (¼, ¼, ¼) and 0.01 eV of Gaussian smearing. The meta-GGA r²SCAN and the screened hybrid HSE06 each relaxed all the atoms, at a fixed lattice. The learned potential PET-MAD, which knows no charge, relaxed 11 starts of the bare defect and 78 with the passivant, and proposed their forms. Rough neutral single points, and then the relaxed states' orbitals, suggested which charges could be stable with the Fermi level between about -1.6 and 2.7 eV on HSE06's scale below. No charge past ±4 was tried, nor past ±2 in a cell that differs from the clean one only by an O atom or an added H. r²SCAN relaxed the likeliest forms, and any that were built by rule, with the charge +1, 0 or −1 when bare and 0 with the passivant. In each charge that the passivated one held, it also relaxed any new form among the lowest two that another learned potential found from those forms and 32 or more distortions. For the passivated defect that search had two rounds, whose starts and forms are counted together, repeats included. The second had more and other distortions, and handed up to twice as many forms to r²SCAN. HSE06 relaxed the lowest of them, and further starts. Each charge's lowest state was then solved again with a free spin and a search for lower electronic states. A charge counts only if it stays at the defect, and its periodic images are removed by this study's own solution of Komsa and Pasquarello's model for layered dielectrics. The single points are only of the charges that HSE06 holds. So small a cell can't show a shallow level. A layer's band edges are calculated apart, in the same functional on a k-mesh, and lined up by the potential at its inner atoms. They are the bulk material's, and lack a thin layer's confinement, though a monolayer's are those of the lone sheet. A crystal's have r²SCAN's shift from spin–orbit coupling, which nothing else has, and a glass's lie in the tails of its bands. No energy has vibrations or temperature.", "known_errors": "Against 10 measured activation energies of H₂'s reaction with dangling bonds and of the H's loss, with zero-point terms, HSE06 was 0.35 eV off on average (16% of their size). That missed our marks, but beat predicting no change between like cases. The others' mean misses were: HISS 0.36 eV (17%), r²SCAN 0.39 eV (18%). At the Si and Ge of a channel, its barriers counted from H₂ in the gas were on average 0.33 eV too low (21%), and its energies to free an H atom 0.48 eV too high (18%). Some of the measured barriers count from H₂ dissolved in the oxide, which could move that first error by 0.1 eV (6%) either way. Those are all in Si, SiGe, SiC or SiO₂, and no other material's, passivant's or step's energy was checked. r²SCAN's anharmonic X–H stretches were on average 2.6% from 12 measured ones, some of them on free surfaces. That failed our check, as it did no better between like cases than predicting no change. Against 10 measured levels of dangling bonds at Si and SiC under SiO₂, HSE06 was 0.58 eV off on average (28% of the gap). That failed our check, as it did no better between like cases than predicting no change. On Si its +1/0 levels were on average 0.31 eV too low (28%), and its 0/−1 levels 0.13 eV too high (12%). On SiC those of a C adatom over a second-layer C, which may not be the measured centre, were 2.01 eV too high (62%). Against 46 measured levels of main-group defects in bulk crystals, placed in the middle of such stacks' channels, HSE06 gave a value for 43, and was 0.13 eV off on average (7% of the gap). That missed our marks, but beat predicting no change between like cases. Against 24 measured levels of transition metals placed likewise, HSE06 was 0.18 eV off on average (13% of the gap). That passed our check. Against 9 measured levels in insulators, which are less surely assigned, HSE06 gave a value for 7, and was 0.54 eV off on average (8% of the insulator's calculated gap), mostly too low. That missed our marks, but beat predicting no change between like cases. Against 36 measured valence offsets at insulators, HSE06 was 0.73 eV off on average (36% of their size), mostly too low. That missed our marks, but beat predicting no change between like cases. HSE06's isotropic hyperfine couplings were a median of 22% from 9 measured ones. That missed our marks, but beat predicting no change between like cases. A 4×4 k-mesh moved r²SCAN's formation energies of seven defects by up to 0.03 eV (about 1%) in a stack on Si that is 12 Å wide, and a Si vacancy's by 0.18 eV (about 5%) in one of 11 Å. The search for forms had one round unless the method says two, and it can miss a lower one, above all in a glass. After one round, a harder search put some charge over 0.1 eV lower in r²SCAN in 18 of 70 random defects, by 0.55 eV on average (19% of those formation energies) and up to 1.3. After two, a third round did so in 8 of 50 others, by 0.47 eV on average (23% of those formation energies) and up to 1.0. A state with fewer than two unpaired electrons had our DFT code's light search for lower electronic states, and its standard one lowered none of 180 such states. In 139 defects, VASP's r²SCAN levels on the same structures differed by 0.02 eV on average (0.8% of the first layer's HSE06 gap). In 73 cases drawn at random, a wider search from another seed found a passivated form over 0.1 eV lower in r²SCAN for 21, by up to 3.44 eV (74% of its binding energy). In 69 cases, VASP's r²SCAN binding energy on the same structures differed by 0.03 eV on average (0.5%).", "notes": ["The stack was built round an H atom at this site, so a larger passivant may have less room than one that was there as the insulator grew.", "In each charge the search preferred forms in which the passivant stays as a cap on that atom. One with other bonds can be lower.", "Bare: The defect may have further levels in its own layer's wider gap, since a charge whose orbital lies in the bands of Si can't be kept on it here.", "Bare: At a level outside the gap of Si, one of the two charges would in time give its carrier to those bands. It stays at the defect here, since this thin cell's gap is wider or its own atoms hold it.", "With the passivant: No other charge was run, as no form had an orbital at the defect that could take one in that range. This cell can't show a shallow level.", "With the passivant: The defect may have further levels in its own layer's wider gap, since a charge whose orbital lies in the bands of Si can't be kept on it here."], "conventions": "Edges, levels and orbitals count from each functional's own valence edge of Si, where that layer comes nearest to the bare defect. A built-in field makes that edge vary with depth, which moves any energy that changes the charge. A binding energy is what it takes to remove the passivant, and a reaction energy is negative where passivation gives energy off. An energy at an edge or at mid-gap has the Fermi level there in Si, and each defect in its lowest held charge. Atoms keep their numbers in the clean stack, added ones follow those, and z runs across the layers. Each near atom is at its periodic image nearest the defect, so a bond may cross the cell's edge. An IAO charge is an atom's charge in our DFT code's intrinsic atomic orbitals.", "band_edges_eV": {"HSE06": {"Si": {"valence": 0.0, "conduction": 1.13}, "amorphous Si₄O₅N₂": {"valence": -2.35, "conduction": 3.65}}, "HISS": {"Si": {"valence": 0.0, "conduction": 1.41}, "amorphous Si₄O₅N₂": {"valence": -2.69, "conduction": 4.18}}, "TASK": {"Si": {"valence": 0.0, "conduction": 1.0}, "amorphous Si₄O₅N₂": {"valence": -2.26, "conduction": 4.36}}, "r²SCAN": {"Si": {"valence": 0.0, "conduction": 0.76}, "amorphous Si₄O₅N₂": {"valence": -1.95, "conduction": 3.08}}, "G₀W₀ from HSE06, in the bulk crystal, on HSE06's scale, with no like correction to the defect's levels": {"known_error": "G₀W₀'s edges aren't shown to be better than the hybrids'. It has no vertex terms or vibrations, its gap of Si is 1.41 eV, or 26% over the 1.12 measured at room temperature, and a start from r²SCAN made seven crystals' gaps 6 to 15% narrower.", "Si": {"valence": -0.55, "conduction": 0.86}}}, "binding_energy_eV": {"against a free Cl atom": {"with both in charge 0": {"HSE06": 2.43, "HISS": 2.37}, "at the valence edge": {"HSE06": 2.08, "HISS": 2.32, "r²SCAN": 1.83}, "at mid-gap": {"HSE06": 1.52, "HISS": 1.61, "r²SCAN": 1.45}, "at the conduction edge": {"HSE06": 0.96, "HISS": 0.91, "r²SCAN": 1.07}}}, "reaction_energy_at_mid-gap_eV": {"exchanging atoms with Cl₂ molecules": {"HSE06": -0.21, "HISS": -0.41, "r²SCAN": -0.16}, "from HCl, giving off 1/2 H₂": {"HSE06": 0.76, "HISS": 0.61, "r²SCAN": 0.81}}, "effect on the gap of Si": {"bare, it has the charge −1 across the gap, as a fixed charge or an ionised acceptor; with the passivant, it is neutral across the gap": ["HSE06", "HISS", "r²SCAN"]}, "lowest_held_charges_as_the_Fermi_level_rises_through_that_gap": {"bare": {"HSE06": ["−1"], "HISS": ["−1"], "TASK": ["−1"], "r²SCAN": ["−1"]}, "passivated": {"HSE06": ["0"], "HISS": ["0"], "r²SCAN": ["0"]}}, "charge_transition_levels_eV": {"bare": {"0/−1": {"HSE06": -0.35, "HISS": -0.05, "TASK": -0.77}}, "passivated": "No deep level was found."}, "agreement_of_the_functionals": {"spread_of_the_binding_energy_at_mid-gap": "0.16 eV, or 11% of HSE06's binding energy", "all_give_the_reaction_with_the_elements_one_sign": true, "all_give_one_effect_on_the_gap": true}, "bare_at_mid-gap_in_HSE06": [{"charge": "−1", "net_spin_moment_mu_B": 0, "atoms": [{"atom": "N143", "bonds_angstrom": {"Si173": 1.626, "Si159": 1.638}, "bond_angles_degrees": [125.2], "iao_charge": -1.2, "iao_charge_in_the_clean_stack": -1.07}], "largest_move_of_a_host_atom_angstrom": {"within 5 Å": 0.16, "beyond": 0.04}, "localised_orbitals": [{"eV": -1.07, "spin": "both", "filling": 1.0, "share_on_the_near_atoms": 0.86, "largest_shares": {"N143": 0.58, "N133": 0.09}}, {"eV": -0.7, "spin": "both", "filling": 1.0, "share_on_the_near_atoms": 0.34, "largest_shares": {"N143": 0.25}}, {"eV": -0.69, "spin": "both", "filling": 1.0, "share_on_the_near_atoms": 0.6, "largest_shares": {"N143": 0.43}}], "included_correction_for_periodic_images_eV": 0.16}], "passivated_in_HSE06": [{"charge": "0", "net_spin_moment_mu_B": 0, "atoms": [{"atom": "Cl237", "bonds_angstrom": {"N143": 1.721}, "iao_charge": 0.14}, {"atom": "N143", "bonds_angstrom": {"Cl237": 1.721, "Si173": 1.743, "Si159": 1.744}, "bond_angles_degrees": [111.1, 114.2, 126.5], "iao_charge": -0.87, "iao_charge_in_the_clean_stack": -1.07}], "new_bonds_angstrom": {"N143–Cl237": 1.72}, "largest_move_of_a_host_atom_angstrom": {"within 5 Å": 0.14, "beyond": 0.1}, "localised_orbitals": [{"eV": -2.16, "spin": "both", "filling": 1.0, "share_on_the_near_atoms": 0.77, "largest_shares": {"N143": 0.34, "Cl237": 0.29}}], "included_correction_for_periodic_images_eV": 0.0, "near_atoms_angstrom": {"N143": [-0.67, 0.03, 0.54], "Cl237": [0.67, -0.03, -0.54], "Si159": [-0.13, 0.13, 2.2], "Si173": [-2.1, 0.76, -0.13], "N135": [-2.27, 0.44, -1.81], "O208": [0.38, 1.64, 2.41], "O228": [1.0, -0.95, 2.6], "Si176": [-1.03, 0.24, -3.04], "O191": [-0.21, -1.2, -3.0], "O194": [1.76, 2.69, 0.53], "O204": [-2.27, 2.35, 0.18], "O235": [-3.37, 0.11, 0.65], "N133": [-1.5, -0.2, 3.17], "O217": [3.14, 0.61, 1.56], "O206": [-0.13, 1.64, -3.21], "Si166": [0.73, 3.08, 1.73], "Si170": [3.23, 2.09, 0.87], "O210": [-2.01, -2.68, 2.14], "O214": [-2.12, 2.44, 2.83]}}], "higher_forms_with_the_passivant": {"charge 0": {"r²SCAN": [{"eV_higher": 0.14, "net_spin_moment_mu_B": 0, "new_bonds_angstrom": {"N143–Cl237": 1.74}}]}}, "run_times": ["r²SCAN relaxation in our DFT code, 6 runs (235 to 236 atoms): 59 to 262 s each on 16 vCPUs (AMD EPYC).", "search of the defect's forms with the learned potential PET-MAD, 3 runs (235 to 236 atoms): 127 to 529 s each on 16 vCPUs (Intel Xeon).", "r²SCAN single point with a search for lower states in our DFT code, 2 runs (235 to 236 atoms): 88 to 93 s each on 16 vCPUs (AMD EPYC).", "r²SCAN rough single points on the proposed forms in our DFT code, 5 runs (235 to 236 atoms): 29 to 325 s each on 16 vCPUs (AMD EPYC, AMD EPYC 9755, Intel Xeon).", "HSE06 relaxation in our DFT code, 2 runs (235 to 236 atoms): 182 to 245 s each on 16 vCPUs (AMD EPYC).", "HSE06 single point with a search for lower states in our DFT code, 3 runs (235 to 236 atoms): 29 to 37 s each on one H200.", "HSE06 relaxation in our DFT code, 2 runs (235 atoms): 26 to 32 s each on one H200.", "HISS single point with a search for lower states in our DFT code, 3 runs (235 to 236 atoms): 45 to 62 s each on one H200.", "TASK single point with a search for lower states in our DFT code, 3 runs (235 to 236 atoms): 90 to 599 s each on 16 vCPUs (AMD EPYC).", "r²SCAN relaxation in our DFT code, 5 runs (236 atoms): 10 to 17 s each on one H100.", "relaxations with a learned potential, and not DFT, 2 runs (236 atoms): 5 to 10 s each on one shared H100.", "r²SCAN single point with a search for lower states in our DFT code (236 atoms): 14 s on one H100.", "HSE06 relaxation in our DFT code (236 atoms): 14 s on one H100.", "HSE06 single point with a search for lower states in our DFT code (236 atoms): 30 s on one H100.", "HISS single point with a search for lower states in our DFT code (236 atoms): 47 s on one H100."]}